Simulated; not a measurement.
{"formula": "Fe3Co", "space_group": "P4/mmm", "property": "surface energy and work function", "of": {"face": "(1 0 0)", "terminations": ["2 Fe, with FeCo at 2.01 Å beneath it as cut", "FeCo, with 2 Fe at 2.01 Å beneath it as cut"]}, "method": {"name": "r²SCAN on a slab", "program": "dft", "known_error": "In our r²SCAN tests on four faces of Fe and Ni, work functions were 0.25 to 1.0 eV too low, and Fe's mean surface energy matched measurement; other magnets' are untested."}, "notes": ["The slab was started in the crystal's magnetic order, and no other was tried at the face.", "The surface stress is rough: in our test on one face of a metal, it went from 0.8 to 1.9 N/m with the mesh and the thickness.", "The moments are sizes, for each element's outermost atoms, however deep those lie. Each is within a sphere whose radius is about 0.4 of its atom's shortest bond, so a change in that bond at the face changes the value by that alone.", "The cut breaks 35.1 Fe–Co (2.46 to 2.84 Å) and 35.1 Fe–Fe (2.46 to 2.84 Å) bonds per nm², for the two new faces together.", "The slab's two sides differ, so its energy and stress are their means, and any pair of numbers is in the order of the terminations.", "The slab is bare and stoichiometric. A learned potential (PET-OMat) chose its cut and starting positions, from which r²SCAN relaxed it, with its middle held. A reconstruction may have been missed, and no other thickness was tried.", "The remaining notes are on the crystal's structure and ground state.", "r²SCAN puts the magnetic metals Cr, Fe and Co too low in energy beside many of their compounds, so one that has been made can seem unstable, most of all where that element is among its competing phases.", "r²SCAN can give a metal moments that are too large, or that the real one lacks, and can choose the wrong order."], "structure": {"cell": {"a": 4.022, "c": 2.834}, "sites": [["Fe", "1a", 0, 0, 0], ["Fe", "2e", 0, 0.5, 0.5], ["Co", "1c", 0.5, 0.5, 0]], "relaxed_in": "r²SCAN", "starting_structure": "a calculated one from the Materials Project", "slab": {"atoms": 12, "thickness_A": 12.1, "surface_cell": {"a": 2.83, "b": 4.02, "gamma": 90.0}}}, "values": {"mean_surface_energy_J_per_m2": 2.66, "work_function_eV": [4.87, 4.85], "mean_tensile_surface_stress_averaged_over_directions_N_per_m": 1.9, "outer_atoms_move_out_from_slab_middle_A": [{"Fe": -0.01}, {"Fe": 0.02, "Co": -0.08}], "moment_within_spheres_of_topmost_atoms_μB": [{"Fe": 2.95, "Co": 1.93}, {"Fe": 3.06, "Co": 1.94}], "their_moment_within_spheres_in_the_crystal_μB": [{"Fe": 2.78, "Co": 1.92}, {"Fe": 2.87, "Co": 1.92}]}, "ground_state": {"method": "r²SCAN", "program": "dft", "energy_above_hull_meV_per_atom": 5, "magnetic_order": "ferromagnetic"}, "run_times": {"this_property": ["The learned potential PET-OMat, first guess at the structure, which DFT may not use (4 atoms): 7 s on 4 vCPUs (Intel Xeon).", "The learned potential PET-OMat, screening and relaxations of candidate slabs, 3 runs (at most 96 atoms): from 22 s (1 face) to 82 s (13 faces) on 16 vCPUs, summing to 2.2 min.", "r²SCAN relaxation in a fixed cell (12 atoms, 117 k-points, spin-polarised, cell with vacuum, 5 steps): 1.7 min on 4 vCPUs (Intel Xeon Platinum 8259CL).", "r²SCAN relaxation in a fixed cell, 3 runs (spin-polarised, cell with vacuum): from 25 s (16 atoms, 81 k-points, 4 steps) to 2.6 min (32 atoms, 52 k-points, 5 steps) on 16 vCPUs (AMD EPYC), summing to 3.9 min.", "r²SCAN single point, 4 runs (spin-polarised): from 25 s (4 atoms, 4,508 k-points) to 2.0 min (12 atoms, 280 k-points, cell with vacuum) on 4 vCPUs, summing to 4.0 min.", "r²SCAN single point, 4 runs (spin-polarised): from 42 s (16 atoms, 196 k-points, cell with vacuum) to 3.0 min (32 atoms, 100 k-points, cell with vacuum) on 16 vCPUs (AMD EPYC), summing to 5.5 min.", "Together these used 3.5 vCPU-hours.", "These runs were for 4 cuts of its faces together."]}}